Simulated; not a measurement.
{"formula": "Y3Al3Si", "space_group": "Imm2", "property": "Bader charges", "method": {"name": "r²SCAN, with Bader's analysis of the density", "program": "our DFT code", "known_error": "In our tests on over 100 crystals, our DFT code's and VASP's mean charges of an element differed by 0.01 e in the median, and by about 0.3 e at most, in perchlorates, where our DFT code's match a calculation with all the electrons."}, "notes": ["Sites are numbered by element in the order of the structure's list, and are given only where an element's atoms differ by 0.05 e or more.", "A Bader charge is not an oxidation state: in a salt it's usually smaller, and in an alloy it also counts how the atoms share the space.", "Our own script averages the atoms' charges, and gives any maximum of the density on a bond between two like atoms of a non-metal or metalloid to those atoms.", "Electrons between the atoms, as in an electride, count as an atom's unless the density has a maximum there."], "caution": "The crystal's structure or ground state is in some doubt; see the notes after the results.", "structure": {"cell": {"a": 4.166, "b": 4.207, "c": 18.487}, "sites": [["Y", "2a", 0, 0, 0], ["Y", "2a", 0, 0, 0.3713], ["Y", "2b", 0, 0.5, 0.6807], ["Al", "2a", 0, 0, 0.5429], ["Al", "2a", 0, 0, 0.8258], ["Al", "2b", 0, 0.5, 0.2481], ["Si", "2b", 0, 0.5, 0.1175]], "relaxed_in": "r²SCAN", "starting_structure": "a calculated one from the Alexandria database"}, "values": {"mean_charges_e": {"Y": 1.51, "Al": -0.64, "Si": -2.61}, "charges_of_unlike_sites_e": {"Y1": 1.45, "Y2": 1.45, "Y3": 1.62, "Al1": -0.29, "Al2": -0.76, "Al3": -0.86}, "mean_basin_volumes_Å3": {"Y": 18.2, "Al": 25.0, "Si": 32.5}}, "ground_state": {"method": "r²SCAN", "program": "our DFT code", "energy_above_hull_meV_per_atom": 88, "magnetic_order": "ferromagnetic", "kind_of_order_is_decided_in_this_method": false}, "notes_on_the_results": {"notes": ["The remaining notes are on the crystal's structure and ground state.", "The magnetic order is undecided, since a rougher run with opposed spins, which are slight within the atomic spheres, ended near or below parallel spins and wasn't followed up. DFT often gives a metal weak moments that the real one lacks, so this one's may not be real."]}, "run_times": {"this_property": ["Our DFT code, r²SCAN single point with Bader charges (7 atoms, 576 k-points, spin-polarised): 23 s on 16 vCPUs (AMD EPYC)."]}}